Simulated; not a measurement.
{"material": "InSe on HfNI", "family": "stacked monolayers of unlike semiconductors", "design": {"first": "HfNI", "second": "InSe"}, "what": "The band offsets of one monolayer on another. The barrier for an electron is the second sheet's conduction edge less the first's, and for a hole the first's valence edge less the second's. Where a sheet's two faces are of different elements, the one named last faces the other sheet. A polar sheet's free structure may be given either way up. No sheet's stability was tested. Structures are Cartesian, in Å.", "method": "Each free sheet is relaxed in r²SCAN+rVV10 within its structure type, after a rough relaxation in PBEsol. Its band edges against the vacuum are HSE06's, with r²SCAN's shift by spin–orbit coupling. A slightly strained common cell, relaxed in r²SCAN+rVV10, adds the dipole that joining makes. It stands for a twisted or incommensurate stack, on which the spacing and binding depend. The sheets' mixing of states and screening of each other are left out, as are excitons, and an alloy is one ordered cell. All is in VASP, without spin polarisation.", "check_against_measurements": {"summary": "No barrier for electrons was scored against a measurement in this family. Five between dichalcogenides of Mo, W or Pt were missed by 0.07 eV on average (Baranowski 2017, Li 2021, Catanzaro 2023, Zhao 2024, Zhang 2025). The one that was found for another sheet, from MoS₂ into BN, is converted from two measurements for holes that disagree (Xing 2020, Huberich 2026), and the calculation is 1.3 eV under their mean. The barrier for holes failed its check, mostly through doubtful measurements that it missed by up to 2.8 eV, as from WSe₂ into SnS₂ (Zribi 2019). It was 0.4 to 0.5 eV too small into BN from three dichalcogenides (Ulstrup 2019, Sushko 2020, Magorrian 2022), and 0.4 too large from MoSe₂ into PbI₂ (Xiao 2020). From WS₂ into GaS it is 0.97 eV, against 0.58 for stoichiometric GaS and 0.92 for a sulphur-poor film (Lu 2021). The least change below is a guess from those misses. No binding energy was checked.", "properties": {"barrier for electrons": {"bar": "unchecked", "least_change_taken_as_resolved": "0.6 eV"}}, "failed": {"barrier for holes": "an error in a change of 1.12 eV, against a bar of 0.35 and 1.07 for predicting no change, mostly through three doubtful measurements among nine"}}, "caution": "Some of these results are doubtful; see the notes after them.", "first": {"name": "HfNI", "formula": "HfNI", "structure_type": "like β-ZrNCl", "edges_against_the_facing_vacuum_eV": {"r2SCAN": {"valence": -5.295, "conduction": -4.023}, "HSE06": {"valence": -5.589, "conduction": -3.805}, "HSE06_with_spin_orbit_shift": {"valence": -5.179, "conduction": -3.813}}, "edges_in_this_cell's_zone": ["Γ", "K"], "gap_eV": 1.367, "least_direct_gap_eV": 2.448, "vacuum_rise_from_far_to_facing_side_eV": 0.0, "before_relaxing": {"symbols": ["I", "Hf", "N", "N", "Hf", "I"], "cell": [[3.62, 0.0, 0.0], [-1.81, 3.135012, 0.0], [0.0, 0.0, 21.151908]], "positions": [[1.81, 1.045004, 7.0], [0.0, 0.0, 9.275954], [-0.0, 2.090008, 9.725954], [0.0, 0.0, 11.425954], [-0.0, 2.090008, 11.875954], [1.81, 1.045004, 14.151908]]}, "relaxed": {"symbols": ["I", "Hf", "N", "N", "Hf", "I"], "cell": [[3.686929, 0.0, 0.0], [-1.843465, 3.192975, 0.0], [0.0, 0.0, 20.91939]], "positions": [[1.843465, 1.064325, 7.0], [0.0, -0.0, 9.194117], [0.0, 2.12865, 9.592948], [0.0, -0.0, 11.326442], [0.0, 2.12865, 11.725273], [1.843465, 1.064325, 13.91939]]}}, "second": {"name": "InSe", "formula": "InSe", "structure_type": "like GaSe, with pairs of bonded cations", "edges_against_the_facing_vacuum_eV": {"r2SCAN": {"valence": -6.247, "conduction": -4.191}, "HSE06": {"valence": -6.51, "conduction": -4.098}, "HSE06_with_spin_orbit_shift": {"valence": -6.481, "conduction": -4.092}}, "edges_in_this_cell's_zone": ["0.26 Å⁻¹ from Γ", "Γ"], "gap_eV": 2.388, "least_direct_gap_eV": 2.426, "vacuum_rise_from_far_to_facing_side_eV": 0.0, "before_relaxing": {"symbols": ["Se", "In", "In", "Se"], "cell": [[4.0348, 0.0, 0.0], [-2.0174, 3.494239, 0.0], [0.0, 0.0, 19.238218]], "positions": [[0.0, 2.329493, 7.0], [0.0, 0.0, 8.199109], [0.0, 0.0, 11.039109], [0.0, 2.329493, 12.238218]]}, "relaxed": {"symbols": ["Se", "In", "In", "Se"], "cell": [[4.011502, 0.0, 0.0], [-2.005751, 3.474063, 0.0], [0.0, 0.0, 19.338105]], "positions": [[-0.0, 2.316042, 7.0], [-0.0, 0.0, 8.276036], [-0.0, 0.0, 11.062069], [-0.0, 2.316042, 12.338105]]}}, "alignment": "type II, with electrons in InSe and holes in HfNI, 1.19 eV apart", "barriers_from_first_into_second_eV": {"electron": -0.18, "hole": 1.202}, "stack": {"principal_strains": [[-0.02, -0.02], [0.0213, 0.0213]], "spacing_A": 3.648, "rigid_binding_meV_per_A2": 13.29, "rise_of_second_sheet_by_the_dipole_eV": 0.1, "before_relaxing": {"symbols": ["I", "Hf", "N", "N", "Hf", "I", "I", "Hf", "N", "N", "Hf", "I", "I", "Hf", "N", "N", "Hf", "I", "I", "Hf", "N", "N", "Hf", "I", "I", "Hf", "N", "N", "Hf", "I", "I", "Hf", "N", "N", "Hf", "I", "I", "Hf", "N", "N", "Hf", "I", "I", "Hf", "N", "N", "Hf", "I", "I", "Hf", "N", "N", "Hf", "I", "Se", "In", "In", "Se", "Se", "In", "In", "Se", "Se", "In", "In", "Se", "Se", "In", "In", "Se", "Se", "In", "In", "Se", "Se", "In", "In", "Se", "Se", "In", "In", "Se"], "cell": [[10.83942, 0.0, 0.0], [-5.41971, 9.387215, 0.0], [0.0, 0.0, 29.731495]], "positions": [[1.806571, 1.043024, 7.0], [0.0, 0.0, 9.194117], [0.0, 2.086048, 9.592948], [0.0, 0.0, 11.326442], [0.0, 2.086048, 11.725273], [1.806571, 1.043024, 13.91939], [1e-06, 4.172095, 7.0], [-1.80657, 3.129072, 9.194117], [-1.80657, 5.215119, 9.592948], [-1.80657, 3.129072, 11.326442], [-1.80657, 5.215119, 11.725273], [1e-06, 4.172095, 13.91939], [-1.80657, 7.301167, 7.0], [-3.61314, 6.258143, 9.194117], [-3.61314, 8.344191, 9.592948], [-3.61314, 6.258143, 11.326442], [-3.61314, 8.344191, 11.725273], [-1.80657, 7.301167, 13.91939], [5.419711, 1.043024, 7.0], [3.61314, 0.0, 9.194117], [3.61314, 2.086048, 9.592948], [3.61314, 0.0, 11.326442], [3.61314, 2.086048, 11.725273], [5.419711, 1.043024, 13.91939], [3.613141, 4.172095, 7.0], [1.80657, 3.129072, 9.194117], [1.80657, 5.215119, 9.592948], [1.80657, 3.129072, 11.326442], [1.80657, 5.215119, 11.725273], [3.613141, 4.172095, 13.91939], [1.80657, 7.301167, 7.0], [-0.0, 6.258143, 9.194117], [0.0, 8.344191, 9.592948], [-0.0, 6.258143, 11.326442], [0.0, 8.344191, 11.725273], [1.80657, 7.301167, 13.91939], [9.032851, 1.043024, 7.0], [7.22628, 0.0, 9.194117], [7.22628, 2.086048, 9.592948], [7.22628, 0.0, 11.326442], [7.22628, 2.086048, 11.725273], [9.032851, 1.043024, 13.91939], [7.226281, 4.172095, 7.0], [5.41971, 3.129072, 9.194117], [5.41971, 5.215119, 9.592948], [5.41971, 3.129072, 11.326442], [5.41971, 5.215119, 11.725273], [7.226281, 4.172095, 13.91939], [5.41971, 7.301167, 7.0], [3.61314, 6.258143, 9.194117], [3.61314, 8.344191, 9.592948], [3.61314, 6.258143, 11.326442], [3.61314, 8.344191, 11.725273], [5.41971, 7.301167, 13.91939], [6.503954, 1.06402, 22.731495], [8.052443, 2.852061, 21.455459], [8.052443, 2.852061, 18.669426], [6.503954, 1.06402, 17.39339], [3.406977, 3.746082, 22.731495], [4.955466, 5.534123, 21.455459], [4.955466, 5.534123, 18.669426], [3.406977, 3.746082, 17.39339], [-2.786977, 9.110204, 22.731495], [4.181221, 1.511031, 21.455459], [4.181221, 1.511031, 18.669426], [-2.786977, 9.110204, 17.39339], [0.31, 6.428143, 22.731495], [1.858488, 8.216184, 21.455459], [1.858488, 8.216184, 18.669426], [0.31, 6.428143, 17.39339], [-0.464244, 2.405051, 22.731495], [1.084244, 4.193092, 21.455459], [1.084244, 4.193092, 18.669426], [-0.464244, 2.405051, 17.39339], [4.181221, 7.769174, 22.731495], [0.31, 0.17, 21.455459], [0.31, 0.17, 18.669426], [4.181221, 7.769174, 17.39339], [7.278198, 5.087112, 22.731495], [-2.012733, 6.875153, 21.455459], [-2.012733, 6.875153, 18.669426], [7.278198, 5.087112, 17.39339]]}, "relaxed": {"symbols": ["I", "Hf", "N", "N", "Hf", "I", "I", "Hf", "N", "N", "Hf", "I", "I", "Hf", "N", "N", "Hf", "I", "I", "Hf", "N", "N", "Hf", "I", "I", "Hf", "N", "N", "Hf", "I", "I", "Hf", "N", "N", "Hf", "I", "I", "Hf", "N", "N", "Hf", "I", "I", "Hf", "N", "N", "Hf", "I", "I", "Hf", "N", "N", "Hf", "I", "Se", "In", "In", "Se", "Se", "In", "In", "Se", "Se", "In", "In", "Se", "Se", "In", "In", "Se", "Se", "In", "In", "Se", "Se", "In", "In", "Se", "Se", "In", "In", "Se"], "cell": [[10.83942, 0.0, 0.0], [-5.41971, 9.387215, 0.0], [0.0, 0.0, 29.927846]], "positions": [[1.805333, 1.042937, 7.00046], [-0.001733, 0.000176, 9.215807], [-0.001226, 2.085825, 9.634486], [-0.002242, 0.000253, 11.382902], [-0.001072, 2.085977, 11.80151], [1.80136, 1.049594, 14.019517], [-0.001381, 4.171981, 7.0], [-1.807043, 3.129032, 9.215244], [-1.806434, 5.215093, 9.63482], [-1.80536, 3.128135, 11.381354], [-1.807247, 5.214765, 11.799833], [0.000382, 4.1748, 14.023061], [-1.807958, 7.301298, 7.00021], [7.225792, 6.257999, 9.214937], [-3.615272, 8.343617, 9.634711], [7.227126, 6.258588, 11.379993], [-3.61491, 8.343638, 11.80049], [-1.808474, 7.298473, 14.026097], [5.418541, 1.043007, 7.000405], [3.611437, -0.00086, 9.215155], [3.610959, 2.085178, 9.633253], [3.609826, -0.002396, 11.380785], [3.611122, 2.085858, 11.79628], [5.407636, 1.043467, 14.006102], [3.6118, 4.17193, 7.000321], [1.804529, 3.129258, 9.215009], [1.804485, 5.215757, 9.634211], [1.802982, 3.129069, 11.379757], [1.805584, 5.215817, 11.798373], [3.615358, 4.178469, 13.989101], [1.805193, 7.301159, 7.000034], [-0.001301, 6.258354, 9.215341], [-0.001476, 8.343722, 9.63497], [-0.001362, 6.259043, 11.382637], [-0.001841, 8.344284, 11.800114], [1.809672, 7.304913, 14.022212], [9.031509, 1.043094, 7.000254], [7.224719, -3.9e-05, 9.215257], [7.226319, 2.085935, 9.633581], [7.224801, -0.000459, 11.381592], [7.225141, 2.085788, 11.79799], [9.029006, 1.039836, 14.025984], [7.224981, 4.172229, 7.000363], [5.418613, 3.128683, 9.214744], [5.418287, 5.215893, 9.63285], [5.418863, 3.127836, 11.37621], [5.418671, 5.215288, 11.795224], [7.224242, 4.161163, 14.00097], [5.418295, 7.301196, 7.000451], [3.611248, 6.259144, 9.214821], [3.610945, 8.345223, 9.634378], [3.611264, 6.261641, 11.378829], [3.611472, 8.344614, 11.800928], [5.427236, 7.298087, 14.013652], [6.506462, 1.063865, 22.926124], [8.056677, 2.852263, 21.695441], [8.059154, 2.853406, 18.896207], [6.513126, 1.065999, 17.6644], [3.408564, 3.745069, 22.924726], [4.958886, 5.534202, 21.696], [4.957936, 5.538462, 18.898573], [3.406187, 3.739977, 17.678567], [-2.785621, 9.109632, 22.926603], [4.185309, 1.509402, 21.695786], [4.185866, 1.505433, 18.898639], [-2.782083, 9.106645, 17.65598], [0.312044, 6.427426, 22.927846], [1.860903, 8.215532, 21.695435], [1.860467, 8.21435, 18.897143], [0.309267, 6.4275, 17.653722], [-0.46215, 2.403453, 22.92638], [1.086336, 4.193654, 21.695652], [1.081868, 4.194162, 18.897844], [-0.460419, 2.405255, 17.652622], [4.182789, 7.769139, 22.925845], [0.313897, 0.169349, 21.694757], [0.313791, 0.170625, 18.89304], [4.175566, 7.771367, 17.658538], [7.279889, 5.0867, 22.925946], [-2.008156, 6.87505, 21.695472], [-2.006567, 6.877908, 18.898972], [7.280028, 5.096829, 17.668534]]}}, "notes_on_the_results": {"warnings": ["One barrier is too near zero for this method to settle the type of alignment."]}, "run_times": ["r²SCAN+rVV10 relaxation of a free sheet in VASP, on 9×9 k-points (6 atoms): 476 s on 16 vCPUs (Intel Xeon).", "r²SCAN and HSE06 bands of a free sheet in VASP, on 12×12 k-points, 2 runs (4 to 6 atoms): 353 to 1,284 s each on 16 vCPUs (AMD EPYC).", "r²SCAN bands of a free sheet with spin–orbit coupling in VASP, on 24×24 k-points, 2 runs (4 to 6 atoms): 400 to 667 s each on 16 vCPUs (AMD EPYC).", "r²SCAN+rVV10 relaxation of a free sheet in VASP, on 8×8 k-points (4 atoms): 367 s on 16 vCPUs (AMD EPYC).", "r²SCAN+rVV10 search for the stack's spacing in VASP, on 2×2 k-points (82 atoms): 1,604 s on 60 vCPUs (Intel Xeon).", "r²SCAN+rVV10 relaxation of the stack in VASP, on 2×2 k-points (82 atoms): 1,978 s on 60 vCPUs (Intel Xeon).", "r²SCAN+rVV10 energy and dipole of the stack in VASP, on 2×2 k-points (82 atoms): 1,043 s on 60 vCPUs (Intel Xeon).", "r²SCAN+rVV10 energy and dipole of the stack's lower sheet in VASP, on 2×2 k-points (54 atoms): 432 s on 60 vCPUs (Intel Xeon).", "r²SCAN+rVV10 energy and dipole of the stack's upper sheet in VASP, on 2×2 k-points (28 atoms): 228 s on 60 vCPUs (Intel Xeon)."]}